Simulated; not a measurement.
{"material": "amorphous Zr₉₃Lu₇ oxide", "family": "amorphous high-κ oxides", "design": {"base": "Zr", "second": "Lu", "second_percent": 7, "third": null, "third_percent": 0, "fourth": null, "fourth_percent": 0, "nitrogen": 0}, "nominal_atomic_percent": {"Lu": 2.36, "O": 66.27, "Zr": 31.37}, "method": "One cell of this glass, which learned potentials quenched from the melt and DFT then relaxed. One cell's values scatter about the glass's. Springs kept the hot anions from pairing. So fast a quench leaves more disorder than a real glass has, and the composition may really crystallise or unmix. VASP then calculated the cells in r²SCAN+rVV10 at one k-point, without spin. A cell counts as relaxed if no force is over 0.15 eV/Å. A learned potential proposes how the ions follow a strain or a field, and directions in which it slides are pinned. That can leave one cell's modulus a fifth too high. The moduli are Voigt's averages, an upper bound. Neighbours are counted within 1.32 times the cation's usual distance to its three nearest anions, and their means are over the cations. The mean bond length averages each kind of bond's median. The formation energy is from the elements' crystals and molecules, whose runs had their own cutoff and k-meshes, with no correction. The electrons' responses are plain r²SCAN's. The spectrum is of independent electrons on a finer mesh, with the empty bands raised by HSE06's shift. Tauc's line is fitted where α is 30,000 to 200,000 per cm, and no gap is given where it ends well below the cells' lowest transitions. The index is at 633 nm, from ε∞ in a finite field, with that spectrum's dispersion.", "check_against_measurements": {"summary": "Against measurements on dense films and bulk glasses of oxides and oxynitrides, this method's mean error, and its root-mean-square error in a change, were: density 1% low and 5% (45 cases); Young's modulus 18% low and 21% (29 cases); index 1% high and 3% (34 cases); dielectric constant κ 3% low and 37% (76 cases); Tauc gap 13% low and 23% (31 cases, and 1 with no value). Over amorphous materials of all sorts, they were 1% high and 2% for 50 bond lengths, and 1% high and 13% for 53 coordination numbers. No formation energy or thermal conductivity was compared.", "properties": {"density": {"bar": "met", "least_change_taken_as_resolved": "12%"}, "Young's modulus": {"bar": "missed, with an error in a change of 21% (23% among films), against a bar of 11% and 64% for predicting no change", "least_change_taken_as_resolved": "26%"}, "refractive index": {"bar": "missed, with an error in a change of 4.1% among films, against a bar of 3.5% and 19% for predicting no change", "least_change_taken_as_resolved": "7%"}, "dielectric constant κ": {"bar": "missed, with an error in a change of 37% (45% among films), against a bar of 15% and 90% for predicting no change", "least_change_taken_as_resolved": "57%"}, "Tauc gap": {"bar": "missed, with an error in a change of 23%, against a bar of 9% and 39% for predicting no change", "least_change_taken_as_resolved": "26%"}, "mean bond length": {"bar": "missed, with an error in a change of 2.7% among films, against a bar of 2% and 22% for predicting no change", "least_change_taken_as_resolved": "4%"}, "mean coordination number": {"bar": "missed, with an error in a change of 13% (15% among films), against a bar of 10% and 69% for predicting no change", "least_change_taken_as_resolved": "17%"}}}, "known_limit": "In the comparison with measurements, five of nine films with much La or Zr had a calculated κ of 1.6 to 1.8 times the measured one, though two of LaLuO₃ had a third too little. So a rise in κ that comes from adding either may not be real.", "atoms_in_the_cell": {"Lu": 4, "O": 66, "Zr": 30}, "density_g_per_cm3": 6.063, "youngs_modulus_gpa": 132.046, "mean_coordination": 6.5, "mean_bond_length_angstrom": 2.146, "formation_energy_ev_per_atom": -3.67, "static_dielectric_constant": 23.871, "refractive_index": 2.195, "tauc_gap_ev": 5.035, "bulk_modulus_gpa": 108.262, "shear_modulus_gpa": 50.915, "electronic_dielectric_constant": 4.652, "hse06_gap_between_levels_at_gamma_ev": 4.921, "failures": [], "structure_from_the_learned_potential": {"cubic_cell_side_angstrom": 10.709, "positions_angstrom": {"Lu": [[7.367, 8.157, 9.48], [10.248, 1.1, 3.334], [1.454, 10.29, 0.593], [2.163, 5.223, 6.389]], "O": [[5.449, 7.883, 10.484], [0.851, 1.08, 9.775], [9.193, 5.766, 1.528], [1.472, 3.564, 7.638], [9.01, 6.819, 9.574], [9.108, 9.992, 3.654], [0.055, 6.274, 7.391], [6.367, 6.544, 8.131], [7.891, 9.916, 6.056], [7.423, 4.939, 6.523], [4.757, 8.342, 7.853], [7.095, 3.76, 1.689], [0.36, 4.511, 5.141], [1.978, 4.211, 2.45], [2.716, 6.706, 7.997], [3.194, 4.128, 10.178], [0.32, 8.954, 1.872], [0.236, 9.113, 9.833], [3.625, 1.815, 0.024], [8.35, 8.691, 0.702], [1.461, 1.111, 2.187], [3.179, 10.118, 9.864], [4.92, 4.055, 7.463], [10.181, 3.19, 2.275], [6.627, 0.233, 3.933], [6.099, 1.472, 0.835], [8.228, 9.938, 8.877], [9.564, 4.068, 7.35], [0.732, 6.501, 10.041], [8.925, 1.368, 10.281], [4.218, 10.182, 6.136], [5.972, 1.147, 7.33], [1.836, 7.161, 5.45], [0.843, 6.483, 1.997], [4.378, 0.953, 2.609], [8.418, 4.158, 9.779], [3.509, 1.24, 4.815], [5.599, 9.373, 2.111], [3.212, 6.875, 3.114], [4.568, 3.453, 2.461], [0.556, 0.897, 7.11], [7.622, 7.687, 3.184], [6.195, 5.436, 4.33], [10.301, 9.092, 7.275], [3.254, 1.48, 7.696], [9.147, 1.987, 5.02], [3.149, 9.37, 1.59], [2.86, 9.266, 4.369], [4.228, 6.127, 5.813], [8.738, 4.959, 4.012], [10.304, 7.154, 4.306], [8.259, 7.306, 6.059], [1.12, 1.889, 4.737], [5.435, 6.009, 2.025], [5.371, 8.276, 4.926], [0.534, 3.896, 10.332], [6.094, 2.481, 4.931], [2.248, 9.332, 7.341], [3.346, 3.818, 4.949], [6.196, 2.772, 9.429], [3.22, 6.703, 0.174], [8.696, 1.471, 7.62], [5.589, 5.132, 10.031], [5.746, 10.406, 9.649], [8.275, 1.409, 2.234], [0.56, 9.81, 4.754]], "Zr": [[10.1, 5.094, 9.082], [1.876, 5.201, 0.583], [1.34, 8.039, 3.555], [4.37, 7.686, 1.539], [10.601, 4.981, 3.109], [8.82, 2.954, 0.821], [4.456, 6.67, 9.172], [10.093, 7.533, 0.657], [2.001, 0.128, 5.788], [2.728, 2.311, 3.191], [0.95, 7.914, 8.254], [9.311, 5.57, 5.903], [6.309, 6.683, 5.965], [9.444, 8.881, 5.37], [7.411, 5.773, 2.636], [6.768, 4.489, 8.424], [10.58, 2.625, 6.327], [7.664, 9.491, 2.436], [4.543, 0.048, 0.652], [2.149, 2.482, 9.24], [7.511, 1.068, 5.876], [4.56, 2.536, 6.305], [7.228, 1.032, 9.194], [5.045, 3.395, 0.297], [10.079, 0.053, 8.629], [3.54, 8.077, 6.089], [4.714, 10.162, 4.077], [4.292, 5.248, 3.723], [6.36, 2.05, 2.844], [4.275, 10.334, 8.191]]}}, "structure_relaxed_by_dft": {"cubic_cell_side_angstrom": 10.716, "positions_angstrom": {"Lu": [[7.367, 8.164, 9.469], [10.256, 1.082, 3.347], [1.461, 10.291, 0.598], [2.154, 5.231, 6.389]], "O": [[5.446, 7.889, 10.499], [0.861, 1.082, 9.785], [9.197, 5.772, 1.535], [1.434, 3.6, 7.687], [9.042, 6.822, 9.551], [9.094, 9.972, 3.654], [0.057, 6.274, 7.375], [6.36, 6.558, 8.131], [7.903, 9.92, 6.068], [7.418, 4.956, 6.527], [4.748, 8.351, 7.877], [7.105, 3.761, 1.676], [0.354, 4.511, 5.147], [2.001, 4.228, 2.478], [2.709, 6.723, 7.995], [3.2, 4.137, 10.182], [0.3, 8.962, 1.873], [0.232, 9.116, 9.838], [3.636, 1.822, 0.03], [8.343, 8.665, 0.696], [1.469, 1.114, 2.189], [3.186, 10.135, 9.872], [4.938, 4.054, 7.469], [10.195, 3.197, 2.307], [6.634, 0.223, 3.94], [6.11, 1.464, 0.832], [8.248, 9.961, 8.896], [9.544, 4.061, 7.349], [0.748, 6.493, 10.036], [8.942, 1.389, 10.281], [4.226, 10.191, 6.147], [5.973, 1.146, 7.34], [1.825, 7.178, 5.45], [0.847, 6.486, 1.988], [4.382, 0.948, 2.603], [8.441, 4.177, 9.79], [3.538, 1.23, 4.815], [5.595, 9.375, 2.113], [3.208, 6.887, 3.119], [4.576, 3.44, 2.465], [0.555, 0.906, 7.118], [7.601, 7.67, 3.18], [6.177, 5.435, 4.32], [10.311, 9.102, 7.278], [3.25, 1.493, 7.693], [9.16, 1.973, 5.032], [3.154, 9.367, 1.597], [2.856, 9.282, 4.382], [4.223, 6.134, 5.811], [8.736, 4.961, 4.017], [10.307, 7.154, 4.299], [8.252, 7.312, 6.045], [1.145, 1.899, 4.751], [5.417, 5.984, 2.016], [5.368, 8.288, 4.935], [0.514, 3.892, 10.379], [6.114, 2.477, 4.939], [2.249, 9.346, 7.343], [3.345, 3.811, 4.965], [6.214, 2.79, 9.442], [3.22, 6.713, 0.172], [8.689, 1.474, 7.626], [5.595, 5.145, 10.037], [5.762, 10.403, 9.656], [8.291, 1.423, 2.231], [0.55, 9.842, 4.742]], "Zr": [[10.132, 5.076, 9.069], [1.882, 5.206, 0.588], [1.341, 8.047, 3.559], [4.379, 7.686, 1.544], [10.614, 4.991, 3.118], [8.862, 2.975, 0.811], [4.449, 6.678, 9.176], [10.102, 7.533, 0.646], [2.006, 0.135, 5.794], [2.738, 2.309, 3.191], [0.936, 7.914, 8.253], [9.306, 5.572, 5.903], [6.302, 6.678, 5.955], [9.447, 8.885, 5.373], [7.405, 5.746, 2.635], [6.784, 4.508, 8.441], [10.588, 2.633, 6.328], [7.658, 9.469, 2.43], [4.557, 0.044, 0.648], [2.165, 2.483, 9.253], [7.514, 1.069, 5.876], [4.568, 2.542, 6.3], [7.23, 1.037, 9.193], [5.059, 3.409, 0.305], [10.092, 0.069, 8.642], [3.54, 8.09, 6.095], [4.712, 10.164, 4.085], [4.273, 5.244, 3.715], [6.377, 2.035, 2.833], [4.285, 10.34, 8.19]]}}, "run_times": ["melt and quench on the learned potential PET-MAD-S 1.6 (with VASP's single points, to correct its pressure), 6 runs (98 to 101 atoms): 5,447 to 6,022 s each on 4 vCPUs (AMD EPYC).", "r²SCAN+rVV10 relaxation in VASP, 6 runs (98 to 101 atoms): 518 to 3,337 s each on 16 vCPUs (AMD EPYC, Intel Xeon).", "r²SCAN response to a field in VASP, 4 runs (98 to 101 atoms): 1,429 to 2,512 s each on 16 vCPUs (AMD EPYC, Intel Xeon).", "r²SCAN+rVV10 force constants in VASP, 4 runs (98 to 101 atoms): 626 to 901 s each on 16 vCPUs (AMD EPYC).", "r²SCAN+rVV10 elastic constants in VASP, 6 runs (98 to 101 atoms): 982 to 1,820 s each on 16 vCPUs (AMD EPYC, Intel Xeon).", "HSE06 levels in VASP, 4 runs (98 to 101 atoms): 272 to 414 s each on 16 vCPUs (AMD EPYC, Intel Xeon).", "r²SCAN optical spectrum in VASP, 4 runs (98 to 101 atoms): 484 to 1,004 s each on 16 vCPUs (AMD EPYC, Intel Xeon)."]}